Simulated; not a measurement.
{"formula": "K2VTe3O12", "space_group": "R-3m", "property": "a calculation that gave no result", "of": {"calculation": "magnetocrystalline anisotropy", "settings": {"functional": "r2SCAN", "self-consistent": false}}, "method": {"name": "magnetocrystalline anisotropy, for the crystal as relaxed in r²SCAN", "program": "dft"}, "notes": ["The remaining notes are on the crystal's structure and ground state.", "r²SCAN can choose the wrong magnetic order, or give one to a crystal that really has none."], "caution": "The crystal's structure or ground state is in some doubt; see the notes after the results.", "structure": {"cell": {"a": 7.168, "c": 17.091}, "sites": [["K", "6c", 0, 0, 0.3661], ["V", "3a", 0, 0, 0], ["Te", "9d", 0.5, 0, 0.5], ["O", "18h", 0.1292, 0.8708, 0.9397], ["O", "18h", 0.1316, 0.8684, 0.1938]], "relaxed_in": "r²SCAN", "starting_structure": "a calculated one from the Alexandria database"}, "ground_state": {"method": "r²SCAN", "program": "dft", "energy_above_hull_meV_per_atom": 2, "magnetic_order": "antiferromagnetic"}, "notes_on_the_results": {"notes": ["The anisotropy is not settled, since the spins' response to spin–orbit coupling could not be solved in second variation. Self-consistent runs, which don't need that response, weren't made.", "The remaining notes are on the crystal's structure and ground state.", "The spins lie 7.0 Å or more apart and hardly couple, so they would be paramagnetic at all but the lowest temperatures.", "Without a U, the gap in r²SCAN of a compound with moments on an open d shell can be several times too narrow."]}, "run_times": {"this_calculation": ["r²SCAN single point with force-theorem magnetic anisotropy, stopped by an error (36 atoms, 32 k-points, spin-polarised): 56 s on 16 vCPUs (Intel Xeon).", "r²SCAN single point (36 atoms, 32 k-points, spin-polarised): 24 s on 16 vCPUs (Intel Xeon).", "pymatgen, Ewald sums of magnetic dipoles: 1 s on 4 vCPUs (AMD EPYC).", "Together these used 21 vCPU-minutes."]}}